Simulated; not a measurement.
{"material": "amorphous Ta₀.₇Si₀.₃O₂.₃₅ on monolayer MoS₂", "family": "amorphous insulators on monolayer channels", "design": {"channel": "MoS2", "host": "Ta", "guest": "Si", "share": 0.3, "nitrogen": 0}, "what": "one periodic stack of amorphous Ta₀.₇Si₀.₃O₂.₃₅ and monolayer MoS₂, with two interfaces", "formula": "Mo12Ta24H8O84S24Si10", "method": "A stack is periodic, with one perfect trigonal prismatic sheet of 12 formula units between the two faces of a film of the insulator. The film was melted and quenched alone by the learned potential PET-MAD, with every mass set to 25 u, and four hydrogens on each face, which extra anions balance (two H₂O in an oxide). Restraints kept it within 21 Å, the anions apart, and each hydrogen on an anion near its face. That potential, with D3's dispersion, laid the sheet on the film and set the stack's height. Then r²SCAN+rVV10 relaxed its atoms for up to about eight steps at Γ, and r²SCAN at one other k-point lined up the sheet and the film's middle by the potentials at their atoms. The insulator's edges are medians over 6 cells of the glass alone, which PET-MAD quenched and r²SCAN relaxed. They are from PBE0 with 1/ε∞ of exact exchange, in one snapshot of PET-MAD's zero-point and 300 K vibrations. The sheet is cut from the 2H crystal, as r²SCAN+rVV10 relaxes that. Its edges are the free sheet's in HSE06, each moved as spin–orbit coupling moves r²SCAN's. The code is our DFT code, but for the crystal, the spin–orbit shifts and the glass's ε∞, which are VASP's.", "check_against_measurements": {"summary": "This method failed its check, against 20 barriers for holes by photoemission on MoS₂ and WS₂ of one or more layers. A change of insulator was 1.31 eV off (root mean square), where 0.5 was allowed and predicting no change gives 1.28. The values were 1.0 eV off, and the worst, one each of TiO₂ and ZnO, 2.5 eV. Three changes of channel on silica were 0.95 eV off, against 0.57. Six conduction edges by internal photoemission were from 0.4 eV too low to 1.4 eV too high. These figures are from before hydrogen was tethered to the anions in the melt. The channel's gap, which the barrier for electrons subtracts, is unchecked, as are the density, the permittivity and the bonds.", "properties": {}}, "caveats": ["The barriers rest on the dipoles of the film's faces, which the potential and the assumed amount of hydrogen set, and the standard errors leave that out. The potential feels no long-range field, and nothing keeps a film unpolarised. So a stack's barriers are for the film's middle, between faces whose own can differ by 2 eV. An insulator that is grown on a sheet may meet it quite differently, and its screening of the sheet's gap isn't included.", "A stack has a gap if r²SCAN gives it over 0.3 eV at its one k-point. The others are averaged in, and the mean is unsound if they are the majority.", "By our own rule, a cell is partly crystallised if its cations' strongest Bragg peak is over half a perfect crystal's. Glassy ones have 0.15 to 0.4 of it, and some lie between.", "The hybrid's gaps of these glasses can miss those of real films by about 2 eV either way. Silica's is 9.9 eV against a measured 8.9 (Afanas'ev and Stesmans, 2000).", "The quick quench leaves defects in some films, such as molecules of water, or silicon with under four anions."], "this_stack": {"electron_barrier_ev": 1.169, "hole_barrier_ev": 2.938, "r2scan_gap_at_one_k_point_ev": 1.961}, "mean_of_all_stacks": {"electron_barrier_ev": 1.301, "hole_barrier_ev": 2.797, "percent_with_a_gap": 100.0}, "partly_crystallised": false, "strongest_bragg_peak_of_the_cations": 0.234, "closest_pair_across_without_hydrogen": {"atoms": "S–O", "angstrom": 2.91}, "hydrogens_on_no_anion": 0, "oxygens_with_two_or_more_hydrogens": 2, "silicons_with_under_four_anions": 0, "quench_ps": 13.8, "structure_from_learned_potential": {"lattice_angstrom": [[11.0, 0.0, 0.0], [-5.5, 9.526, 0.0], [0.0, 0.0, 28.021]], "sites_fractional": [["Mo", 0.1645, 0.664, 0.0542], ["S", 0.8308, 0.3297, 0.9989], ["S", 0.831, 0.3302, 0.1098], ["Mo", 0.3307, 0.996, 0.0543], ["S", 0.9967, 0.6625, 0.9988], ["S", 0.9971, 0.664, 0.1097], ["Mo", 0.1644, 0.1634, 0.0542], ["S", 0.8309, 0.8303, 0.9982], ["S", 0.8307, 0.8298, 0.1093], ["Mo", 0.3303, 0.4962, 0.0539], ["S", 0.998, 0.1637, 0.9988], ["S", 0.9977, 0.1634, 0.1096], ["Mo", 0.4966, 0.8305, 0.0542], ["S", 0.1638, 0.4968, 0.9986], ["S", 0.1647, 0.4975, 0.1099], ["Mo", 0.4974, 0.3303, 0.0544], ["S", 0.1646, 0.9971, 0.9987], ["S", 0.1637, 0.9967, 0.1096], ["Mo", 0.665, 0.6636, 0.0535], ["S", 0.3307, 0.3297, 0.9988], ["S", 0.3306, 0.3304, 0.1097], ["Mo", 0.8305, 0.9961, 0.054], ["S", 0.4972, 0.6638, 0.9985], ["S", 0.4984, 0.6642, 0.1081], ["Mo", 0.6642, 0.1626, 0.0545], ["S", 0.331, 0.8302, 0.9986], ["S", 0.3309, 0.8307, 0.1099], ["Mo", 0.8305, 0.4966, 0.0543], ["S", 0.4983, 0.1633, 0.9993], ["S", 0.4974, 0.1636, 0.11], ["Mo", 0.9971, 0.8299, 0.0539], ["S", 0.6639, 0.496, 0.9985], ["S", 0.6644, 0.498, 0.1093], ["Mo", 0.9979, 0.3301, 0.0542], ["S", 0.6623, 0.995, 0.9994], ["S", 0.664, 0.9964, 0.1099], ["Ta", 0.8993, 0.3928, 0.7642], ["Ta", 0.1719, 0.7151, 0.8396], ["O", 0.9597, 0.1334, 0.5637], ["O", 0.9573, 0.711, 0.2716], ["Ta", 0.6496, 0.3142, 0.6728], ["O", 0.6184, 0.4365, 0.7097], ["O", 0.7865, 0.1292, 0.9134], ["O", 0.1042, 0.3284, 0.4449], ["Si", 0.3019, 0.0768, 0.6768], ["O", 0.2246, 0.2945, 0.7897], ["O", 0.0573, 0.785, 0.8142], ["O", 0.1752, 0.5018, 0.2515], ["O", 0.2961, 0.3642, 0.8756], ["O", 0.1955, 0.9895, 0.6331], ["O", 0.903, 0.8099, 0.4776], ["O", 0.2046, 0.5787, 0.877], ["O", 0.7372, 0.0569, 0.3936], ["Si", 0.6896, 0.5088, 0.3571], ["Ta", 0.1313, 0.0319, 0.3431], ["O", 0.0053, 0.0267, 0.7556], ["O", 0.3405, 0.732, 0.7141], ["O", 0.424, 0.8973, 0.415], ["O", 0.2967, 0.2489, 0.4482], ["O", 0.1488, 0.7751, 0.9011], ["O", 0.1684, 0.7261, 0.209], ["Ta", 0.9237, 0.9666, 0.5231], ["O", 0.7537, 0.9925, 0.6313], ["O", 0.2586, 0.6334, 0.4061], ["O", 0.4931, 0.9355, 0.6589], ["O", 0.9857, 0.2771, 0.7518], ["O", 0.8985, 0.4593, 0.2228], ["O", 0.0327, 0.9871, 0.2839], ["O", 0.7271, 0.8776, 0.3113], ["Si", 0.5881, 0.9262, 0.5205], ["Si", 0.2649, 0.3729, 0.4345], ["O", 0.9291, 0.8545, 0.575], ["Ta", 0.055, 0.613, 0.252], ["O", 0.5242, 0.072, 0.8885], ["O", 0.1733, 0.0589, 0.8318], ["O", 0.3486, 0.0479, 0.4699], ["O", 0.7399, 0.7435, 0.2345], ["Ta", 0.946, 0.1779, 0.4126], ["O", 0.1232, 0.9931, 0.4172], ["O", 0.2229, 0.9234, 0.3415], ["Si", 0.2239, 0.0848, 0.4629], ["O", 0.8926, 0.3151, 0.3896], ["O", 0.1254, 0.0502, 0.5089], ["O", 0.5534, 0.6256, 0.7339], ["O", 0.7879, 0.4773, 0.7822], ["O", 0.3471, 0.8563, 0.821], ["Ta", 0.6111, 0.909, 0.3484], ["O", 0.2484, 0.4189, 0.7044], ["Si", 0.6192, 0.013, 0.6226], ["O", 0.7956, 0.4579, 0.6362], ["Ta", 0.9743, 0.9053, 0.8064], ["Ta", 0.3391, 0.2322, 0.8322], ["O", 0.9322, 0.8468, 0.3583], ["Ta", 0.1157, 0.2192, 0.7302], ["O", 0.3036, 0.9551, 0.71], ["O", 0.7244, 0.9088, 0.5237], ["Ta", 0.4232, 0.6971, 0.4397], ["O", 0.6331, 0.0867, 0.3192], ["O", 0.8992, 0.9748, 0.8519], ["O", 0.7318, 0.2665, 0.7195], ["O", 0.4179, 0.4569, 0.2949], ["O", 0.5671, 0.1772, 0.4119], ["Ta", 0.8613, 0.8057, 0.2872], ["O", 0.4186, 0.8095, 0.3288], ["O", 0.528, 0.4219, 0.3737], ["Si", 0.4154, 0.9012, 0.7092], ["O", 0.6373, 0.9532, 0.8385], ["O", 0.4532, 0.1573, 0.8084], ["O", 0.38, 0.5169, 0.4608], ["Ta", 0.2456, 0.7674, 0.3624], ["Ta", 0.0221, 0.8204, 0.6266], ["O", 0.5992, 0.441, 0.2204], ["Ta", 0.3702, 0.5849, 0.734], ["O", 0.286, 0.4042, 0.3774], ["O", 0.75, 0.205, 0.8114], ["Si", 0.4792, 0.04, 0.4469], ["O", 0.456, 0.7807, 0.5002], ["O", 0.2495, 0.1655, 0.7066], ["O", 0.0542, 0.5281, 0.8022], ["O", 0.9256, 0.797, 0.6778], ["O", 0.322, 0.5683, 0.7967], ["Ta", 0.5405, 0.0401, 0.8134], ["O", 0.5762, 0.7653, 0.3984], ["O", 0.0229, 0.1732, 0.6662], ["Ta", 0.9092, 0.1827, 0.6208], ["Ta", 0.6616, 0.5452, 0.7694], ["O", 0.9767, 0.499, 0.7058], ["O", 0.0969, 0.7375, 0.4136], ["Si", 0.3844, 0.3716, 0.3438], ["O", 0.5457, 0.9564, 0.5717], ["O", 0.4596, 0.1803, 0.6561], ["O", 0.9144, 0.0586, 0.4624], ["O", 0.7985, 0.7363, 0.7904], ["O", 0.701, 0.6123, 0.3131], ["O", 0.5935, 0.0469, 0.485], ["O", 0.0095, 0.278, 0.8501], ["O", 0.7919, 0.597, 0.4007], ["O", 0.4357, 0.5924, 0.2144], ["O", 0.5155, 0.4309, 0.8081], ["O", 0.7254, 0.3902, 0.3381], ["Ta", 0.1932, 0.4254, 0.843], ["O", 0.5323, 0.982, 0.7496], ["Ta", 0.9516, 0.7731, 0.4184], ["O", 0.4082, 0.2203, 0.8952], ["Ta", 0.5693, 0.5624, 0.2497], ["O", 0.7098, 0.1854, 0.6255], ["Ta", 0.8269, 0.1067, 0.8546], ["Si", 0.9592, 0.5031, 0.6479], ["O", 0.0315, 0.1348, 0.3648], ["O", 0.0501, 0.6602, 0.6253], ["O", 0.9861, 0.3846, 0.6228], ["O", 0.1269, 0.6384, 0.319], ["Ta", 0.7077, 0.2253, 0.3661], ["O", 0.3002, 0.2029, 0.3341], ["H", 0.1935, 0.4737, 0.2821], ["H", 0.4518, 0.6304, 0.1823], ["H", 0.8015, 0.4355, 0.2191], ["H", 0.2657, 0.5408, 0.234], ["H", 0.39, 0.2679, 0.9207], ["H", 0.4874, 0.1357, 0.8977], ["H", 0.6076, 0.0905, 0.9072], ["H", 0.1337, 0.8542, 0.9022]]}, "structure_after_r2scan": {"lattice_angstrom": [[11.0, 0.0, 0.0], [-5.5, 9.526, 0.0], [0.0, 0.0, 28.021]], "sites_fractional": [["Mo", 0.1381, 0.6095, 0.0556], ["S", 0.8045, 0.2772, 0.0005], ["S", 0.8047, 0.2759, 0.1119], ["Mo", 0.3045, 0.9422, 0.0558], ["S", 0.9696, 0.6076, 0.0005], ["S", 0.9715, 0.6096, 0.1115], ["Mo", 0.1376, 0.1091, 0.0555], ["S", 0.8056, 0.7764, 0.9994], ["S", 0.8045, 0.7761, 0.111], ["Mo", 0.3035, 0.4422, 0.0549], ["S", 0.9714, 0.11, 0.9996], ["S", 0.9709, 0.1089, 0.1112], ["Mo", 0.4716, 0.777, 0.0549], ["S", 0.1367, 0.4425, 0.9995], ["S", 0.1383, 0.4432, 0.1113], ["Mo", 0.4714, 0.2765, 0.0558], ["S", 0.1381, 0.9425, 1.0], ["S", 0.1378, 0.9427, 0.1115], ["Mo", 0.639, 0.6095, 0.0549], ["S", 0.3042, 0.2756, 0.9999], ["S", 0.304, 0.2764, 0.1112], ["Mo", 0.8046, 0.9428, 0.0552], ["S", 0.4713, 0.6095, 0.9992], ["S", 0.4713, 0.6091, 0.1095], ["Mo", 0.6384, 0.1094, 0.0559], ["S", 0.3043, 0.7763, 0.9995], ["S", 0.3059, 0.7759, 0.1111], ["Mo", 0.8042, 0.4425, 0.0561], ["S", 0.4714, 0.1093, 0.0006], ["S", 0.4713, 0.1096, 0.1116], ["Mo", 0.9713, 0.7759, 0.0557], ["S", 0.6382, 0.4419, 0.9996], ["S", 0.6379, 0.4436, 0.1112], ["Mo", 0.9712, 0.2763, 0.0557], ["S", 0.6382, 0.9436, 0.9995], ["S", 0.638, 0.9419, 0.1112], ["Ta", 0.9035, 0.3944, 0.7644], ["Ta", 0.1486, 0.6966, 0.8458], ["O", 0.9777, 0.1545, 0.5612], ["O", 0.9635, 0.7362, 0.2731], ["Ta", 0.6595, 0.3218, 0.6726], ["O", 0.6265, 0.4439, 0.7087], ["O", 0.7857, 0.1349, 0.9109], ["O", 0.1087, 0.3532, 0.4462], ["Si", 0.3102, 0.0808, 0.6722], ["O", 0.2425, 0.301, 0.7886], ["O", 0.0641, 0.7931, 0.8175], ["O", 0.1844, 0.534, 0.25], ["O", 0.3238, 0.3781, 0.8738], ["O", 0.2054, 0.0048, 0.627], ["O", 0.9077, 0.8306, 0.4759], ["O", 0.2135, 0.5776, 0.8799], ["O", 0.7442, 0.082, 0.3947], ["Si", 0.6944, 0.5345, 0.3554], ["Ta", 0.1398, 0.0594, 0.3421], ["O", 0.0147, 0.0387, 0.7559], ["O", 0.3407, 0.7252, 0.7062], ["O", 0.4411, 0.9281, 0.4135], ["O", 0.3009, 0.2718, 0.4485], ["O", 0.0996, 0.7318, 0.9071], ["O", 0.1517, 0.7402, 0.2057], ["Ta", 0.9317, 0.9853, 0.5224], ["O", 0.7747, 0.0052, 0.6272], ["O", 0.2685, 0.6625, 0.4061], ["O", 0.5237, 0.9469, 0.663], ["O", 0.0124, 0.2985, 0.7486], ["O", 0.8895, 0.4666, 0.2339], ["O", 0.0407, 0.0143, 0.2834], ["O", 0.7321, 0.9016, 0.3126], ["Si", 0.596, 0.9503, 0.521], ["Si", 0.2689, 0.3963, 0.4357], ["O", 0.9338, 0.8692, 0.573], ["Ta", 0.0544, 0.6319, 0.252], ["O", 0.5305, 0.073, 0.8907], ["O", 0.1828, 0.0688, 0.8322], ["O", 0.3572, 0.0719, 0.4679], ["O", 0.749, 0.7759, 0.2342], ["Ta", 0.9528, 0.2018, 0.4127], ["O", 0.1307, 0.0169, 0.4161], ["O", 0.2347, 0.9527, 0.3411], ["Si", 0.2306, 0.1068, 0.4619], ["O", 0.9024, 0.3402, 0.3872], ["O", 0.1333, 0.066, 0.5084], ["O", 0.5658, 0.6378, 0.7339], ["O", 0.8052, 0.4958, 0.7785], ["O", 0.335, 0.8401, 0.8325], ["Ta", 0.6164, 0.9339, 0.3496], ["O", 0.2728, 0.4209, 0.7017], ["Si", 0.6396, 0.0257, 0.6237], ["O", 0.8031, 0.4648, 0.6353], ["Ta", 0.9836, 0.9172, 0.8067], ["Ta", 0.3529, 0.2391, 0.8314], ["O", 0.9412, 0.874, 0.3574], ["Ta", 0.1321, 0.2287, 0.7291], ["O", 0.3025, 0.947, 0.7007], ["O", 0.7327, 0.9328, 0.5219], ["Ta", 0.4307, 0.7206, 0.4401], ["O", 0.6393, 0.1101, 0.3199], ["O", 0.9027, 0.9812, 0.851], ["O", 0.7364, 0.2715, 0.7208], ["O", 0.4197, 0.4935, 0.2961], ["O", 0.582, 0.2083, 0.4133], ["Ta", 0.8687, 0.8325, 0.2865], ["O", 0.4252, 0.8321, 0.3282], ["O", 0.5329, 0.4487, 0.3724], ["Si", 0.4144, 0.8945, 0.706], ["O", 0.654, 0.9822, 0.8304], ["O", 0.4601, 0.1544, 0.8078], ["O", 0.385, 0.5402, 0.4619], ["Ta", 0.2534, 0.7943, 0.3615], ["Ta", 0.0303, 0.8347, 0.6239], ["O", 0.5788, 0.4752, 0.2169], ["Ta", 0.3804, 0.5891, 0.7315], ["O", 0.2903, 0.4298, 0.3787], ["O", 0.8082, 0.2522, 0.8122], ["Si", 0.4915, 0.0681, 0.4466], ["O", 0.4626, 0.8066, 0.5001], ["O", 0.2589, 0.1636, 0.7055], ["O", 0.0555, 0.5295, 0.8062], ["O", 0.9409, 0.8188, 0.6762], ["O", 0.3241, 0.5724, 0.7936], ["Ta", 0.5013, 0.006, 0.8189], ["O", 0.5825, 0.7869, 0.3988], ["O", 0.0392, 0.1846, 0.6647], ["Ta", 0.928, 0.1994, 0.6197], ["Ta", 0.6736, 0.5562, 0.7681], ["O", 0.9874, 0.508, 0.7039], ["O", 0.1055, 0.7633, 0.4126], ["Si", 0.3884, 0.4014, 0.3434], ["O", 0.5573, 0.9758, 0.5736], ["O", 0.4713, 0.1844, 0.6542], ["O", 0.9261, 0.0808, 0.4614], ["O", 0.8099, 0.7473, 0.7899], ["O", 0.7051, 0.639, 0.312], ["O", 0.6001, 0.073, 0.4868], ["O", 0.0375, 0.2778, 0.8552], ["O", 0.7989, 0.6221, 0.3987], ["O", 0.4444, 0.6518, 0.2179], ["O", 0.5308, 0.4362, 0.807], ["O", 0.7289, 0.4147, 0.337], ["Ta", 0.2124, 0.4333, 0.8438], ["O", 0.5016, 0.9594, 0.7541], ["Ta", 0.959, 0.7974, 0.4169], ["O", 0.424, 0.2264, 0.8943], ["Ta", 0.5692, 0.6017, 0.2498], ["O", 0.7295, 0.1976, 0.6277], ["Ta", 0.8433, 0.1258, 0.8532], ["Si", 0.9689, 0.5149, 0.6469], ["O", 0.0407, 0.1609, 0.3653], ["O", 0.0542, 0.6722, 0.6232], ["O", 0.0, 0.3997, 0.6205], ["O", 0.1345, 0.6661, 0.3186], ["Ta", 0.7168, 0.2527, 0.3654], ["O", 0.3055, 0.233, 0.3325], ["H", 0.1982, 0.4975, 0.2796], ["H", 0.441, 0.6489, 0.183], ["H", 0.8376, 0.43, 0.2046], ["H", 0.2797, 0.584, 0.2348], ["H", 0.4088, 0.2758, 0.9201], ["H", 0.4974, 0.1415, 0.8993], ["H", 0.6241, 0.0991, 0.9053], ["H", 0.0869, 0.8124, 0.9102]]}, "definitions": "The barrier for holes is the channel's valence edge less the insulator's, and that for electrons is the insulator's conduction edge less the channel's. By our own rule, the glass's valence edge passes over one filled level for every 20 anions, which in oxides usually puts it 0.2 to 0.7 eV under the highest, and with nitrogen can put it further. Its conduction edge passes over up to as many empty levels that are spread over fewer than ten atoms.", "run_times": ["r²SCAN and HSE06 on the channel in our DFT code, 2 runs (3 to 12 atoms): 8 to 30 s each on 16 vCPUs (AMD EPYC, Intel Xeon).", "melt, quench and vibrations of the glass with PET-MAD, 6 runs (104 atoms): 1,249 to 1,874 s each on 4 vCPUs (AMD EPYC, Intel Xeon).", "r²SCAN relaxation of the glass in our DFT code, 6 runs (104 atoms): 142 to 403 s each on 16 vCPUs (AMD EPYC, Intel Xeon).", "levels of the glass in our DFT code, once with HSE06 and twice with dielectric-dependent PBE0, 6 runs (104 atoms): 232 to 567 s each on 16 vCPUs (AMD EPYC, Intel Xeon).", "melt and quench of the film with PET-MAD, 16 runs (126 atoms): 1,244 to 2,056 s each on 4 vCPUs (AMD EPYC, Intel Xeon).", "relaxation of the sheet on the film with PET-MAD and D3, 16 runs (162 atoms): 260 to 736 s each on 4 vCPUs (AMD EPYC, Intel Xeon).", "r²SCAN+rVV10 relaxation of the stack in our DFT code, 16 runs (162 atoms): 72 to 241 s each on 16 vCPUs (AMD EPYC, Intel Xeon)."]}